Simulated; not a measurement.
{"formula": "Cu2WSe4", "space_group": "P-42m", "property": "relaxed structure and formation energy", "method": {"name": "r²SCAN+rVV10", "program": "dft", "known_error": "On layered crystals in our tests, it missed measured formation enthalpies by 0.08 eV per atom and volumes by 1.9% on average. Its competing phases and elements may have used one too. Put on one zero, their energies agreed within 0.13 meV per atom in nine of ten, but about one magnetic run in fifty ended in another state."}, "notes": ["A learned potential took the relaxation's first steps, and DFT finished it. No distortion of lower symmetry was looked for, except any that an order of spins or orbitals brings, so the crystal may be unstable against one.", "The values with spin–orbit coupling rest on a further run, with no atom moved. All the others leave it out.", "The hull is built from a list of measured and predicted phases of these elements, in the same method. Most of those were relaxed by a learned potential and then loosely by DFT, which in a few left the potential's cell as it was.", "In our tests the cohesive energies of 22 transition metals missed by 0.4 eV per atom on average, and a compound carries its elements' errors in proportion.", "The formation energy is relative to fcc Cu, bcc W and trigonal Se.", "r²SCAN+rVV10 puts Cu's and Ag's filled d levels too high, so such a compound's gap is typically 0.6 to 1.1 eV too narrow, and can close."], "values": {"formation_energy_eV_per_atom": -0.357, "energy_above_hull_meV_per_atom": 14, "cohesive_energy_eV_per_atom": 4.28, "band_gap_eV": 1.09, "gap_is_direct": false, "least_direct_gap_eV": 1.52, "density_g_per_cm3": 6.22, "volume_Å3_per_atom": 23.92, "magnetic_order": "none", "formation_energy_with_spin_orbit_eV_per_atom": -0.35, "band_gap_with_spin_orbit_eV": 1.05, "least_direct_gap_with_spin_orbit_eV": 1.51, "dimensions_of_bonding": 2, "is_polar": false, "nearest_neighbours_Å": {"W–Se": 2.36, "Cu–Se": 2.41}, "neighbours": {"Cu": "4 Se at 2.41 Å and 2 W at 2.76 Å [CuSe₄ tetrahedron]", "W": "4 Se at 2.36 Å and 4 Cu at 2.76 Å [WSe₄ tetrahedron]", "Se": "1 W at 2.36 Å and 2 Cu at 2.41 Å"}, "shortest_distances_of_other_pairs_Å": {"Cu–Cu": 3.9}, "lowest_mixture_of_other_formulas": [{"formula": "CuSe", "space_group": "P-3m1", "share_of_atoms": 0.571, "formation_energy_eV_per_atom": -0.189, "structure_is_from": "our own calculations"}, {"formula": "WSe2", "space_group": "P6_3/mmc", "share_of_atoms": 0.429, "formation_energy_eV_per_atom": -0.614, "structure_is_from": "the Materials Project"}], "energy_above_that_mixture_meV_per_atom": 14}, "structure": {"cell": {"a": 5.511, "c": 5.514}, "sites": [["Cu", "2e", 0.5, 0, 0], ["W", "1a", 0, 0, 0], ["Se", "4n", 0.2433, 0.2433, 0.2559]], "relaxed_in": "r²SCAN+rVV10", "before_relaxation": {"source": "a calculated one from the Alexandria database", "space_group": "P-42m", "cell": {"a": 5.606, "c": 6.083}, "sites": [["Cu", "2e", 0.5, 0, 0], ["W", "1a", 0, 0, 0], ["Se", "4n", 0.2407, 0.2407, 0.2346]]}}, "notes_on_the_results": {"notes": ["Through its 4 Se, Cu shares edges with 2 W, and corners with 4 Cu (Cu–Se–Cu 108°). Through its 4 Se, W shares edges with 4 Cu.", "The strongest bonds, judged by their lengths, form layers, and the shortest contact between those is Se–Se at 3.80 Å.", "Another structure of this formula, one from the Materials Project in space group I-42m, lies 8 meV per atom below the crystal. That structure has a formation energy of −0.365 eV per atom and 23.5 Å³ per atom, and is listed with 7 atoms in its primitive cell. On its own mesh of k-points, that structure's gap is 1.5 eV in r²SCAN+rVV10.", "No moments survive from a start with parallel spins.", "The band gap is indirect, from A to X. The least direct gap lies at X."]}, "run_times": {"relaxation_and_ground_state": ["The learned potential PET-MAD, first guess at the structure, which DFT may not use (7 atoms): 19 s on 4 vCPUs (AMD EPYC).", "r²SCAN+rVV10 single point, 2 runs (7 atoms): 8 s (36 k-points) and 18 s (48 k-points, spin-polarised) on 4 vCPUs (AMD EPYC).", "r²SCAN+rVV10 relaxation (7 atoms, 48 k-points, 6 steps): 15 s on 4 vCPUs (AMD EPYC).", "r²SCAN+rVV10 relaxation (7 atoms, 250 k-points, 3 steps): 10 s on 16 vCPUs (AMD EPYC).", "r²SCAN+rVV10 single point with band energies, 2 runs (7 atoms, 48 k-points): 12 s (bands at 22 k-points) and 18 s (bands at 59 k-points) on 4 vCPUs (AMD EPYC).", "r²SCAN+rVV10+SOC single point with band energies (7 atoms, 36 k-points, bands at 12 k-points): 19 s on 4 vCPUs (AMD EPYC).", "Together these used 9.9 vCPU-minutes."]}}